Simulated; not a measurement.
{"formula": "Tl2CaF4", "space_group": "I4/mmm", "property": "refractive index and optical absorption", "method": {"name": "r²SCAN by independent particles, moved to HSE06's gap, without excitons, local fields, phonons or spin–orbit coupling", "program": "dft", "known_error": "In our tests on 54 crystals with direct gaps over 1.2 eV, it missed the refractive index measured below the gap by 3% on average, while Abbe numbers were about a quarter too high, and absorption near the edge was often only half the measured."}, "notes": ["If p, d or f levels of Tl form a band edge, spin–orbit coupling mixes them, which can brighten a weak or forbidden transition, though not one that parity forbids.", "The onsets share the error of HSE06's gap. In our tests on ten halides of Tl or Pb, HSE06 without spin–orbit coupling missed the measured gap by 0.3 eV on average, either way.", "In our tests on five halides of Tl or Pb, HSE06's gap with the coupling was 0.4 to 1.0 eV narrower than the measured one.", "Coordinates of k are in the reciprocal axes of the conventional cell.", "The remaining notes are on the crystal's structure and ground state.", "Without spin–orbit coupling, the gap in r²SCAN of a halide of Tl or Pb is typically about 10% too narrow.", "With spin–orbit coupling a gap in r²SCAN is usually too narrow, so it needn't be nearer the real one than the gap without."], "caution": "Some of these results are doubtful; see the notes after them.", "structure": {"cell": {"a": 4.421, "c": 13.791}, "sites": [["Tl", "4e", 0, 0, 0.3491], ["Ca", "2a", 0, 0, 0], ["F", "4c", 0, 0.5, 0], ["F", "4e", 0, 0, 0.1634]], "relaxed_in": "r²SCAN", "starting_structure": "a calculated one from the Open Quantum Materials Database"}, "values": {"refractive_index_at_long_wavelengths": 1.77, "electronic_permittivity": 3.13, "refractive_index_at_589_nm": 1.81, "refractive_index_at_589_nm_by_polarisation": {"across c": 1.8, "along c": 1.81}, "birefringence_at_long_wavelengths": 0.01, "birefringence_at_589_nm": 0.008, "abbe_number": 29, "onset_of_direct_absorption_at_1_per_μm_eV": 5.09, "onset_above_band_gap_eV": 0.07, "onset_of_direct_absorption_at_10_per_μm_eV": 5.16, "direct_absorption_at_589_nm_per_μm": 0, "efficiency_of_an_ideal_solar_cell_0.5_μm_thick_by_direct_absorption_percent": 0.0}, "ground_state": {"method": "r²SCAN", "program": "dft", "energy_above_hull_meV_per_atom": 61, "magnetic_order": "none"}, "notes_on_the_results": {"notes": ["Every transition is moved up by 0.74 eV, which makes the least direct gap 5.09 eV, as in HSE06. The band gap in HSE06 is 5.02 eV, and without phonons nothing is absorbed between the two.", "The transition across r²SCAN's least direct gap, at a point near k = (0.5, 0, 0), is weak: its Kane energy 2|p|²/m is 0.61 eV, as a mean over polarisations (0.00 across c and 1.8 along c). The first transition at that point whose mean Kane energy is 1 eV or more lies 0.07 eV higher. But absorption is strong just above that gap, so the transition across the least direct gap doesn't describe the edge.", "Up to 12 eV, the mean ε₂, smoothed by 0.1 eV, has 5 peaks, of which the lowest in energy and the most prominent are 4.5 at 6.2 eV, 4.6 at 8.3 eV, 3.2 at 9.1 eV and 3.3 at 9.7 eV.", "Spin–orbit coupling, which is left out, narrows the least direct gap by 0.20 eV, and may move the onsets by as much."]}, "run_times": {"this_property": ["HSE06 single point with band energies (7 atoms, 75 k-points, bands at 6 k-points): 6 s on 16 vCPUs (AMD EPYC).", "r²SCAN single point with independent-particle optics (7 atoms, 147 k-points, 64 bands, k·p interpolation between the k-points): 26 s on 4 vCPUs (Intel Xeon).", "r²SCAN single point with independent-particle optics (7 atoms, 147 k-points, 1 k-point for the optics, 20 empty bands): 10 s on 4 vCPUs (Intel Xeon).", "Together these used 4.0 vCPU-minutes."]}}